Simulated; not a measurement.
{"formula": "HfAuAl", "space_group": "P-6m2", "property": "relaxed structure and formation energy", "method": {"name": "r²SCAN", "program": "our DFT code", "known_error": "On alloys and other crystals with few anions or none in our tests, it missed measured formation enthalpies by 0.05 eV per atom and volumes by 1.5% on average. Its competing phases and elements may have used any of our builds. Put on one zero, their energies agreed within 0.13 meV per atom in nine of ten, but about one magnetic run in fifty ended in another state."}, "notes": ["A learned potential took the relaxation's first steps, and DFT finished it. No distortion of lower symmetry was looked for, except any that an order of spins or orbitals brings, so the crystal may be unstable against one.", "The values with spin–orbit coupling rest on a further run, with no atom moved. All the others leave it out. In our tests on six compounds, our DFT code and VASP differed by 0.01 eV per atom on average in the coupling's effect on the formation energy.", "The hull is built from a list of measured and predicted phases of these elements, in the same method. Most of those were relaxed by a learned potential and then loosely by DFT, which in a few left the potential's cell as it was.", "In our tests the cohesive energies of 22 transition metals missed by 0.4 eV per atom on average, and a compound carries its elements' errors in proportion.", "The states at the Fermi level are averaged over about 0.1 eV.", "The formation energy is relative to hcp Hf, fcc Au and fcc Al."], "values": {"formation_energy_eV_per_atom": -0.596, "energy_above_hull_meV_per_atom": 30, "cohesive_energy_eV_per_atom": 5.06, "band_gap_eV": 0.0, "states_at_fermi_level_per_eV_per_atom": 0.43, "unenhanced_sommerfeld_coefficient_mJ_per_K2_per_mol_of_atoms": 1.01, "density_g_per_cm3": 12.38, "volume_Å3_per_atom": 17.99, "magnetic_order": "none", "formation_energy_with_spin_orbit_eV_per_atom": -0.627, "band_gap_with_spin_orbit_eV": 0.0, "states_at_fermi_level_with_spin_orbit_per_eV_per_atom": 0.43, "dimensions_of_bonding": 3, "is_polar": false, "nearest_neighbours_Å": {"Au–Al": 2.55, "Hf–Au": 3.01}, "neighbours": {"Hf": "6 Au at 3.01 Å, 6 Al at 3.01 Å and 2 Hf at 3.19 Å", "Au": "3 Al at 2.55 Å, 6 Hf at 3.01 Å and 2 Au at 3.19 Å", "Al": "3 Au at 2.55 Å, 6 Hf at 3.01 Å and 2 Al at 3.19 Å"}, "lowest_mixture_of_other_formulas": [{"formula": "Hf2AuAl3", "space_group": "R-3m", "share_of_atoms": 0.667, "formation_energy_eV_per_atom": -0.591, "structure_is_from": "the Materials Project"}, {"formula": "HfAu2", "space_group": "I4/mmm", "share_of_atoms": 0.333, "formation_energy_eV_per_atom": -0.596, "structure_is_from": "the Materials Project"}], "energy_above_that_mixture_meV_per_atom": -4}, "structure": {"cell": {"a": 4.418, "c": 3.193}, "sites": [["Hf", "1a", 0, 0, 0], ["Au", "1d", "1/3", "2/3", 0.5], ["Al", "1f", "2/3", "1/3", 0.5]], "relaxed_in": "r²SCAN", "before_relaxation": {"source": "a calculated one, made by putting other elements into a structure from the Materials Project or the Crystallography Open Database and relaxing it with the learned potential PET-OMat", "space_group": "P-6m2", "cell": {"a": 4.468, "c": 3.164}, "sites": [["Hf", "1a", 0, 0, 0], ["Au", "1d", "1/3", "2/3", 0.5], ["Al", "1f", "2/3", "1/3", 0.5]]}}, "notes_on_the_results": {"notes": ["The crystal lies 30 meV per atom above another structure of this formula, one from our own calculations in space group P-62m. That structure has a formation energy of −0.626 eV per atom and 18.1 Å³ per atom, and is listed with 9 atoms in its primitive cell. On its own mesh of k-points, that structure's gap is zero in r²SCAN.", "The relaxed crystal is itself among the listed phases, one built by analogy with a form of HfAuGa.", "No lower state came from starting with parallel or opposed spins."]}, "run_times": {"relaxation_and_ground_state": ["The learned potential PET-MAD, first guess at the structure, which DFT may not use (3 atoms): 13 s on 4 vCPUs (AMD EPYC).", "Our DFT code, r²SCAN single point, 9 runs: from 5 s (3 atoms, 704 k-points, spin-polarised, light settings) to 24 s (6 atoms, 384 k-points, spin-polarised, light settings) on 4 vCPUs, summing to 93 s.", "Our DFT code, r²SCAN relaxation (3 atoms, 972 k-points, 4 steps): 7 s on 4 vCPUs (AMD EPYC 9R45).", "Our DFT code, r²SCAN relaxation (3 atoms, 4,725 k-points, 3 steps): 6 s on 16 vCPUs (AMD EPYC).", "Our DFT code, r²SCAN single point with band energies (3 atoms, 972 k-points, bands at 317 k-points): 14 s on 4 vCPUs (AMD EPYC).", "Our DFT code, r²SCAN single point with density of states (3 atoms, 3,042 k-points): 20 s on 4 vCPUs (Intel Xeon 6975P-C).", "Our DFT code, r²SCAN+SOC single point with density of states (3 atoms, 3,042 k-points): 42 s on 4 vCPUs (Intel Xeon 6975P-C).", "Together these used 14 vCPU-minutes."]}}